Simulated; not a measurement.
{"formula": "CsLaCoO4", "space_group": "P2_1/m", "property": "magnetic ground state among collinear orders", "method": {"name": "r²SCAN+U (U = 2.3 eV on Co)", "program": "dft", "known_error": "On oxides and halides with a U in our tests, it told rightly whether a magnet has a net moment or is an antiferromagnet in 158 of 184, missed measured ordered moments by 0.3 μB on average, and gave an order to 10 of 11 that really have none. Its competing phases and elements may have used any of our builds. Put on one zero, their energies agreed within 0.13 meV per atom in nine of ten, but about one magnetic run in fifty ended in another state."}, "notes": ["The moments are spins alone, and a site's is that within a sphere whose radius is about 0.4 of its atom's shortest bond.", "A label such as O1 counts that element's sites, in the structure's order.", "In our tests on oxides, the gap in r²SCAN with a U missed measured ones by 0.5 eV on average, and was about as often too wide as too narrow."], "caution": "Some of these results are doubtful; see the notes after them.", "structure": {"cell": {"a": 5.893, "b": 5.813, "c": 8.088, "beta": 92.21}, "sites": [["Cs", "2e", 0.2522, 0.25, 0.396], ["La", "2e", 0.7129, 0.25, 0.9625], ["Co", "2e", 0.2064, 0.25, 0.8328], ["O", "2e", 0.1141, 0.25, 0.0423], ["O", "2e", 0.9473, 0.25, 0.7153], ["O", "4f", 0.4012, 0.012, 0.8233]], "relaxed_in": "r²SCAN+U (U = 2.3 eV on Co)", "starting_structure": "a calculated one from the Alexandria database"}, "values": {"magnetic_order": "antiferromagnetic", "kind_of_order_is_decided_in_this_method": true, "net_moment_μB_per_formula_unit": 0.0, "site_moments_μB": {"Co": [2.93, -2.93], "O1": [0.41, -0.41], "O2": [0.42, -0.42], "O3": [0.34, -0.34]}, "list_of_orders": [{"order": "spins opposed in half of the Co–Co pairs at 4.71 Å, half at 5.20 Å, none at 5.89 Å and half at 6.51 Å", "energy_meV_per_magnetic_atom": -4.7}, {"order": "the ground state's order (spins opposed in half of the Co–Co pairs at 4.71 Å, half at 5.20 Å, all at 5.89 Å and half at 6.51 Å)", "energy_meV_per_magnetic_atom": -4.6}, {"order": "spins opposed in none of the Co–Co pairs at 4.71 Å, all at 5.20 Å, all at 5.89 Å and none at 6.51 Å", "energy_meV_per_magnetic_atom": -4.2}, {"order": "spins opposed in none of the Co–Co pairs at 4.71 Å, all at 5.20 Å, all at 5.89 Å and all at 6.51 Å", "energy_meV_per_magnetic_atom": -4.1}, {"order": "parallel spins", "energy_meV_per_magnetic_atom": 0}, {"order": "spins opposed in all of the Co–Co pairs at 4.71 Å, all at 5.20 Å, none at 5.89 Å and all at 6.51 Å", "energy_meV_per_magnetic_atom": 1.1}]}, "ground_state": {"method": "r²SCAN+U", "program": "dft", "energy_above_hull_meV_per_atom": 79}, "notes_on_the_results": {"notes": ["By their coarse meshes of k-points, the list's energies can be several meV off.", "Spins are opposed in half of the Co–Co pairs at 4.71 Å and in half at 5.20 Å. The spins form alternating (110) layers, 4.1 Å apart.", "This is the lowest state found from 11 collinear starts. The list's distances and energies, per Co, are from rougher runs with fewer k-points, on the structure relaxed from parallel spins. With the full k-points, and relaxed only where that promised a gain, this state lies 4.6 meV per Co below parallel spins. Relaxing this order promised next to no gain, so its structure is the one to which the parallel start relaxed. The list leaves out further states, from +0.3 up."]}}